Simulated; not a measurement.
{"formula": "CaPd3", "space_group": "Pm-3m", "property": "electric field gradients and quadrupole couplings", "method": {"name": "r²SCAN", "program": "our DFT code", "known_error": "In our tests on 74 crystals, 83 quadrupole couplings of various elements lay typically 10% from the measured ones, and within 25% four times in five, though small ones can be far off."}, "notes": ["The gradients are for atoms at rest. Vzz is the tensor's principal value of largest size. A coupling is the size of eQVzz/h, for the isotope's tabulated quadrupole moment Q (Stone, IAEA, INDC(NDS)-0833, 2021).", "The gradient at Pd is what is left of large parts that cancel. In our repeats of gradients over 0.3 × 10²¹ V/m² that passed our other checks, our DFT code's and VASP's sizes differed by over a quarter at 3 of 36 sites of Pd and 12 of 55 of Pt."], "values": {"sites": {"Ca": {"Vzz_1e21_V_per_m2": 0.0}, "Pd": {"Vzz_1e21_V_per_m2": -8.65, "asymmetry": 0.0, "Vzz_axis": "along ⟨100⟩", "isotope": "105Pd", "quadrupole_coupling_size_MHz": 138, "highest_NQR_line_MHz": 41.4}}}, "structure": {"cell": {"a": 4.087}, "sites": [["Ca", "1a", 0, 0, 0], ["Pd", "3c", 0, 0.5, 0.5]], "relaxed_in": "r²SCAN", "starting_structure": "a calculated one from the Alexandria database"}, "ground_state": {"method": "r²SCAN", "program": "our DFT code", "energy_above_hull_meV_per_atom": 49, "magnetic_order": "none"}, "notes_on_the_results": {"notes": ["Among the atoms of Pd, Vzz lies along 3 different directions.", "By Löwdin's projections, Pd's d orbitals hold 9.43 electrons, and dxy + dx²−y² − (dxz + dyz)/2 − dz² is +0.06, with z along the axis of Vzz. These counts move charge from anions to cations, so they compare only between sites with like neighbours, and to about 0.03 electron. A positive imbalance makes Vzz more positive, but uneven p orbitals, which aren't counted, often outweigh it.", "The remaining notes are on the crystal's structure and ground state.", "The crystal lies 49 meV per atom above another structure of this formula, one built by analogy with a form of CaNi₃, in space group R-3m."]}, "run_times": {"this_property": ["Our DFT code, r²SCAN single point with electric field gradients, 2 runs (4 atoms): 10 s (5,488 k-points) and 21 s (16,384 k-points) on 4 vCPUs (Intel Xeon).", "Our DFT code, r²SCAN single point (4 atoms, 3,456 k-points): 10 s on 4 vCPUs (Intel Xeon).", "Together these used 2.7 vCPU-minutes."]}}